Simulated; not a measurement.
{"formula": "RbKBe2Cl6", "space_group": "C2/c", "property": "effective masses", "method": {"name": "r²SCAN+rVV10 without spin–orbit coupling or phonons, as the bare bands' conductivity masses, averaged over each edge's carriers at 300 K", "program": "The DFT code and BoltzTraP2 26.3.1", "known_error": "We have no test on bands as narrow as its holes', whose masses depend strongly on the functional, and whose real carriers often hop as small polarons, while in our tests the electrons' masses of 12 semiconductors were 8% off HSE06's."}, "notes": ["A carrier's mass is the harmonic mean over directions.", "The distance to the next band is the least at one k-point, among the states within 0.1 eV of the edge.", "Coordinates of k are in the reciprocal axes of the conventional cell.", "The remaining notes are on the crystal's structure and ground state.", "The gap of a halide in r²SCAN+rVV10 is typically 25 to 35% too narrow, by our tests."], "values": {"electron_mass_mₑ": 0.48, "electron_masses_by_direction_mₑ": {"at 21° from c": 0.43, "across that direction": 0.52}, "electron_density_of_states_mass_mₑ": 0.48, "effective_density_of_conduction_states_at_300_K_per_cm3": 8.3e+18, "conduction_bottom_at": "Γ", "distance_to_the_next_conduction_band_eV": 0.44, "hole_mass_mₑ": 4.5, "hole_masses_by_direction_mₑ": {"along b": 2.4, "at 8° from [101]": 4.4, "at 17° from [10−1]": 32}, "hole_density_of_states_mass_mₑ": 7.6, "effective_density_of_valence_states_at_300_K_per_cm3": 5.2e+20, "valence_top_at": "near k = (0.67, 0, −0.5)", "distance_to_the_next_valence_band_eV": 0.0}, "structure": {"cell": {"a": 12.799, "b": 11.465, "c": 8.276, "beta": 110.77}, "sites": [["Rb", "4e", 0, 0.1404, 0.25], ["K", "4e", 0, 0.6052, 0.25], ["Be", "8f", 0.2379, 0.1088, 0.6769], ["Cl", "8f", 0.1121, 0.3888, 0.1554], ["Cl", "8f", 0.1555, 0.2526, 0.6218], ["Cl", "8f", 0.1741, 0.031, 0.0528]], "relaxed_in": "r²SCAN+rVV10", "starting_structure": "a calculated one from the Alexandria database"}, "ground_state": {"method": "r²SCAN+rVV10", "program": "dft", "energy_above_hull_meV_per_atom": 63, "magnetic_order": "none"}, "run_times": {"this_property": ["r²SCAN+rVV10 single point with band energies, 5 runs (20 atoms, 18 k-points): from 6 s (bands at 33 k-points) to 44 s (bands at 261 k-points) on 16 vCPUs, summing to 1.9 min.", "r²SCAN+rVV10 single point with band energies, 2 runs (20 atoms, 18 k-points): 12 s (bands at 1 k-point) and 23 s (bands at 5 k-points) on 4 vCPUs (Intel Xeon).", "BoltzTraP2, band interpolation and Boltzmann transport (20 atoms, 8 bands, 487 irreducible k-points): 19 s on 4 vCPUs (AMD EPYC).", "Together these used 33 vCPU-minutes."]}}